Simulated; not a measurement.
{"formula": "Li2AmBr6", "space_group": "P-31m", "property": "orbital make-up of the electronic states", "method": {"name": "r²SCAN+rVV10, with Löwdin's projections of the states", "program": "our DFT code", "known_error": "In our tests on 61 crystals, our DFT code and VASP agreed within 0.05 eV on a centre and 1 point on a share nine times in ten, but another choice of orbitals often changes a share by 10 to 60% of itself, and typically moves a centre by 0.1 eV, or by 0.3 for an early metal's d and 0.7 for a metal's p."}, "notes": ["Our DFT code projects the states on free atoms' orbitals, made orthogonal by Löwdin's method, and our own script averages over energy, so counts and shares are approximate.", "A shell's centre is the mean energy of the middle 80% of its filled states, over all its element's atoms, and its marks are the means around their 10% and 90% points. Its count includes its share of the bonds, so a formally empty shell has one too.", "Energies are from the valence-band top, and states are counted down to −12 eV, or −17 for Am 6d and Br 4p. A shell may have gaps between its marks, so its centre is a mean and needn't be a level. Weight in a distant band can pull a mark far out, and the centre too.", "In reality the 5f states of Am are much changed by spin–orbit coupling and by correlation, which are left out, so their figures are only a rough guide.", "The shares of the highest filled and the lowest empty state are means over any states that are degenerate with them. Those within 0.3 eV can differ, since a flatter band nearby can outweigh that state.", "The rest of the states lies in shells that aren't named, such as most elements' outer s, or in no orbital, as between the atoms. Most metals' empty p shells aren't projected on, so their neighbours' counts and shares take in part of that weight.", "The d shell of Am is wide enough to take in part of the neighbours' states, so its weight in the filled states can be too high.", "These states are calculated without spin–orbit coupling, which would split Br 4p.", "The remaining notes are on the crystal's structure and ground state.", "Nearly all the compounds of Am from which the hull is built are copies of like elements' compounds, so a missing competing phase is likelier than usual.", "A partly filled 5f shell has several states in r²SCAN, and a calculation can end in one that is up to 0.1 eV per atom above the lowest, with another gap and another ranking of the magnetic orders. In our tests against measurement, r²SCAN bound trivalent americium too weakly, by about 0.8 eV for each Am atom, and tetravalent by 0.4. So it can make americium divalent where it really isn't.", "r²SCAN puts the filled 5f levels of americium too high and the empty ones too low, so the real gap may be much wider than r²SCAN's, as it was by 1.5 to 2 eV in our tests of three dioxides.", "r²SCAN+rVV10 can choose the wrong magnetic order, or give one to a crystal that really has none."], "caution": "The crystal's structure or ground state is in some doubt; see the notes after the results.", "values": {"filled_shells": {"Am 6d": {"electrons_per_atom": 2.2, "centre_eV": null, "lower_mark_eV": null, "upper_mark_eV": -1.5}, "Am 5f": {"electrons_per_atom": 6.1, "centre_eV": -1.32, "lower_mark_eV": -2.1, "upper_mark_eV": -0.5}, "Br 4p": {"electrons_per_atom": 5.3, "centre_eV": -1.68, "lower_mark_eV": -2.9, "upper_mark_eV": -0.6}}, "shares_within_0.3_eV_of_the_valence_band_top_percent": {"Br 4p": 68, "Am 5f": 31, "the rest": 2}, "shares_within_0.3_eV_of_the_conduction_band_bottom_percent": {"Am 5f": 56, "Br 4p": 42, "the rest": 1}, "shares_of_the_highest_filled_state_percent": {"Br 4p": 73, "Am 5f": 26, "the rest": 1}, "shares_of_the_lowest_empty_state_percent": {"Am 5f": 63, "Br 4p": 35, "the rest": 2}}, "structure": {"cell": {"a": 6.853, "c": 6.185}, "sites": [["Li", "2c", "1/3", "2/3", 0], ["Am", "1a", 0, 0, 0], ["Br", "6k", 0.3379, 0, 0.2454]], "relaxed_in": "r²SCAN+rVV10", "starting_structure": "a calculated one, made by putting other elements into a structure from the Materials Project or the Crystallography Open Database, with its cell estimated from like compounds, by learned potentials and a fit to DFT's volumes"}, "ground_state": {"method": "r²SCAN+rVV10", "program": "our DFT code", "energy_above_hull_meV_per_atom": 44, "magnetic_order": "antiferromagnetic"}, "notes_on_the_results": {"notes": ["Part of Am 6d lies far down, among the s bands, which pull its lower mark down to −13.9 eV, and can pull its centre too, which comes out at −4.68 eV, so neither is given as a value.", "The remaining notes are on the crystal's structure and ground state.", "The ground state's moments on americium are the spins alone, without the orbital moments that spin–orbit coupling brings. The real moments on americium, and their order, may be quite different, or they may vanish.", "In its magnetic order, a distortion strains the crystal by up to 1.8% and shifts atoms by up to 0.03 Å, which is averaged out in the structure that is given."]}, "run_times": {"this_property": ["Our DFT code, r²SCAN+rVV10 single point with density of states (18 atoms, 75 k-points, 360-point k-mesh for the density of states, spin-polarised): 2.0 min on 16 vCPUs (Intel Xeon)."]}}